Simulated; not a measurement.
{"subject": "A step of wet etching: the Si–N bond of SiF₃–NHBH₂, attacked in water by HF with H₃O⁺, with 3 further water molecules", "context": "The cluster is a free molecule that stands for one site of SiBN, with no lattice to hold it. The etchant is met in acidified HF. Clusters and etchants are crossed systematically, so this needn't be a workable etch, and one step's rate isn't a film's etch rate.", "cluster_smiles": "B[NH:2][Si:1](F)(F)F", "etchant_smiles": "[FH:3].[OH3+]", "numbered_atoms": "1 is the centre, 2 leaves it, and 3 or an atom like it attacks. Protons on N, O, S and halogens are free to move, so the names are of the starting forms.", "total_charge": 1, "method": {"search": "A learned potential (OrbMol-v2), with a correction for the solvent that we fitted to DFT, searched at random for the complexes, intermediates and saddles, with protons passing directly or by way of the other molecules. It kept only paths on which the named etchant breaks the named bond, though a water may bind the centre too, and which leave the cluster's other bonds whole. So an attack by another of the molecules, on another bond or on a capping group may be faster. Most of that search ran on a quicker network that we taught to copy the potential, which then refined the lowest. All structures are closed shells, so no path by way of radicals, or of the solid's own electrons and holes, was searched.", "structures_and_vibrations": "B3LYP-D4 in PySCF, in a C-PCM continuum of water with SMD's radii (but at least 2 Å for metals), then converged the lowest candidates, followed each saddle downhill to both its ends by relaxations in short steps, and gave the vibrations, by differences of its forces. Its basis is def2-SVP on H to F, and def2-TZVP on heavier atoms without the main groups' f functions, with diffuse functions on N, chalcogens and halogens. Every structure, vibration and energy here is from DFT or beyond. ", "energies": "Final energies are single points by PySCF, in the def2-TZVPD basis with density fitting, in SMD's continuum of water at 25 °C, with SMD18's radii for Br and I and at least 2 Å for each metal. Elements past Kr have def2's scalar-relativistic core potentials, and there is no other relativity, no spin–orbit coupling and no counterpoise correction. The second continuum is C-PCM, with 1.2 times the van der Waals radii (1.32 Å for H, and at least 2.4 Å for metals) and no surface tensions. The values in a vacuum are on the same structures. There most ions with two or more negative charges don't bind their last electrons, which only the basis holds in. CCSD(T) is a composite estimate of its basis limit in a vacuum, with ωB97M-V's solvation energy added: Hartree–Fock in quadruple zeta, MP2's correlation extrapolated from triple and quadruple zeta (both by PySCF), and Psi4's DLPNO-CCSD(T) less its local MP2 in triple zeta, with its normal cut-offs, but for a tight one on pairs and looser ones on triples. The bases are jun-cc-pV(n+d)Z for H, B to F and Al to Cl, cc-pwCVnZ for the d block, and aug-cc-pwCVnZ less its highest diffuse shell for the heavier p block, with core potentials from Cu on. The d block's outer cores and the heavier p block's d shells are correlated, and other cores are frozen. On 14 small reactions of ours, the local approximation was 0.014 eV (0.6% of their mean size) from canonical CCSD(T) on average, and at most 0.04 eV (3%), and bound every complex a little too weakly.", "charges_and_bond_orders": "Charges, Wiberg's bond orders (both in intrinsic atomic orbitals) and frontier levels are ωB97M-V's in SMD. Atoms are numbered by their lines in that point's own structure, and angles are in degrees.", "free_energies": "A free energy adds to each method's energy the zero-point and thermal terms of a rigid rotor and harmonic oscillator, with Grimme's free-rotor entropy for soft modes, at 1 mol/L. Each state is the lowest arrangement that was found for it, with no symmetry number or entropy of conformers, so values are for one bond. Changes of conformer and of hydrogen bonds, the moves of protons away from an intermediate's centre or within the reactants' and products' complexes, and a metal's uptake of water are all taken to be fast.", "barriers_and_rates": "The barrier is the largest rise in free energy along the path, from the separate reactants, their complex, or any intermediate that is reached before that rise's top. B3LYP-D4, with estimated thermal terms, judges which minima off the path are so reached. But where such a minimum seemed deep enough to raise the barrier, and its way in lay within about 30 kJ/mol of that top, ωB97M-V at 25 °C settles it for all methods. Every method's barrier is along the path that is lowest by ωB97M-V, which needn't be its own lowest. Rates are Eyring's, with no tunnelling or recrossing. The continuum is that of pure water at 25 °C at every temperature, which is a rough stand-in for a hot or concentrated bath, and its own entropy is counted in the energy. Bringing molecules together costs a gas's entropy here, so a barrier from the separate reactants probably grows too fast with temperature, by roughly 15 kJ/mol in 100 K, and these rates give no reliable activation energy."}, "known_errors": "These calculations missed their check against measurements, in every method. On 31 measured rates of molecules in water, ωB97M-V's barriers are 13 kJ/mol (17%) off on average, which is over a hundredfold in rate. It orders 49 of 53 clearly different pairs of molecules' rates rightly, but its differences are about as far off as the measured ones are large. Against 19 etch rates of Si, Ge and their compounds, each taken as one site's barrier, it's 27 kJ/mol (30%) off, and orders only 16 of 21 clear pairs rightly, so it doesn't predict selectivities. Its 22 activation energies are 30 kJ/mol (51%) too low on average. No molecule tested an oxidation, fluoride's attack on Si, or any bond of Si or Ge but Si–O, and nothing tested HfO₂, ZrO₂, a low-k film or any III–V compound but AlN. For Si–N bonds, ωB97M-V's barriers are 38 kJ/mol (40%) too low on average against six etch rates of silicon nitride, and they wrongly make it faster than silica in dilute HF. In our own tests, three new searches in place of the one, with an earlier and less thorough way of following them up, moved 102 barriers by 4 kJ/mol (6%) on average, 13 of them by over 10, and by at most 26. Converging and vibrating the structures again in a triple-zeta basis on every atom moved 21 smaller cases' barriers by 1.2 kJ/mol (1.4%) on average, and by at most 4. The forces leave out the grid's response. Adding it, on a finer grid, moved 34 structures' free energies by 0.3 kJ/mol on average (0.4% of a typical barrier), and by at most 3.", "separate_reactants": {"about": "The zero of every level is the cluster alone at 1 mol/L, and the etchant together with its waters at 1 mol/L, each in the continuum. That leaves out the coming together of HF and H₃O⁺ from a dilute bath, whose free energy is +21 kJ/mol by ωB97M-V at 1 mol/L, from three waters round each.", "cluster": {"centre": "Si3", "centre's_charge": 2.12, "centre's_neighbours": [{"atoms": "Si3–N2", "group": "NH(B), which leaves", "length_ang": 1.688, "bond_order": 0.76, "charge": -1.01, "hydrogen_bonds_accepted": 0}, {"atoms": "Si3–F4", "group": "F", "length_ang": 1.586, "bond_order": 0.67, "charge": -0.56, "hydrogen_bonds_accepted": 0, "angle_from_the_leaving_atom": 110}, {"atoms": "Si3–F5", "group": "F", "length_ang": 1.588, "bond_order": 0.66, "charge": -0.56, "hydrogen_bonds_accepted": 0, "angle_from_the_leaving_atom": 113}, {"atoms": "Si3–F6", "group": "F", "length_ang": 1.589, "bond_order": 0.66, "charge": -0.56, "hydrogen_bonds_accepted": 0, "angle_from_the_leaving_atom": 113}], "highest_filled_eV": -11.646, "lowest_empty_eV": 0.733}, "etchant_with_its_waters": {"molecules": "HF + H₃O⁺ + 3 H₂O", "highest_filled_eV": -12.274, "imaginary_modes_counted_as_real_per_cm": ["30i"]}}, "mechanism": "associative: the centre takes a new group, and the bond breaks afterwards", "lowest_path_found": [{"point": "the reactants' complex", "molecules": "BSiH₃NF₃ + HF + H₃O⁺ + 3 H₂O", "free_energy_at_25_C_kJ_per_mol": {"ωB97M-V": 27.6, "PBE0-D3(BJ)": 28.1, "r²SCAN-D4": 27.0, "LC-ωPBE-D3(BJ)": 29.6, "CCSD(T)": 29.5, "ωB97M-V in C-PCM": 40.4}, "energy_without_thermal_terms_by_ωB97M-V_kJ_per_mol": -24.5, "centre": "Si3", "centre's_charge": 2.11, "centre's_neighbours": [{"atoms": "Si3–N2", "group": "NH(B), which leaves", "length_ang": 1.684, "bond_order": 0.78, "charge": -1.01, "hydrogen_bonds_accepted": 0}, {"atoms": "Si3–F4", "group": "F", "length_ang": 1.585, "bond_order": 0.67, "charge": -0.56, "hydrogen_bonds_accepted": 0, "angle_from_the_leaving_atom": 112}, {"atoms": "Si3–F5", "group": "F", "length_ang": 1.592, "bond_order": 0.66, "charge": -0.56, "hydrogen_bonds_accepted": 0, "angle_from_the_leaving_atom": 114}, {"atoms": "Si3–F6", "group": "F", "length_ang": 1.588, "bond_order": 0.67, "charge": -0.56, "hydrogen_bonds_accepted": 0, "angle_from_the_leaving_atom": 112}], "imaginary_modes_counted_as_real_per_cm": ["29i", "11i"]}, {"point": "saddle 1", "what": "Between the two ends of its descents, Si3–F7 forms and H22 moves from O10 to O11.", "unstable_mode_per_cm": "114i", "that_mode_mostly_changes": ["Si3–F7"], "free_energy_at_25_C_kJ_per_mol": {"ωB97M-V": 39.2, "PBE0-D3(BJ)": 44.6, "r²SCAN-D4": 37.4, "LC-ωPBE-D3(BJ)": 44.2, "CCSD(T)": 46.5, "ωB97M-V in C-PCM": 64.5}, "energy_without_thermal_terms_by_ωB97M-V_kJ_per_mol": -25.9, "centre": "Si3", "centre's_charge": 2.06, "centre's_neighbours": [{"atoms": "Si3–N2", "group": "NH(B), which leaves", "length_ang": 1.705, "bond_order": 0.75, "charge": -0.98, "hydrogen_bonds_accepted": 0}, {"atoms": "Si3–F4", "group": "F", "length_ang": 1.597, "bond_order": 0.65, "charge": -0.57, "hydrogen_bonds_accepted": 0, "angle_from_the_leaving_atom": 119}, {"atoms": "Si3–F5", "group": "F", "length_ang": 1.597, "bond_order": 0.65, "charge": -0.57, "hydrogen_bonds_accepted": 0, "angle_from_the_leaving_atom": 119}, {"atoms": "Si3–F6", "group": "F", "length_ang": 1.614, "bond_order": 0.61, "charge": -0.59, "hydrogen_bonds_accepted": 0, "angle_from_the_leaving_atom": 103}, {"atoms": "Si3–F7", "group": "F", "length_ang": 2.317, "bond_order": 0.17, "charge": -0.59, "hydrogen_bonds_accepted": 2, "angle_from_the_leaving_atom": 81}], "other_changing_bonds": [{"atoms": "O10–H22", "length_ang": 1.071, "bond_order": 0.57}, {"atoms": "O11–H22", "length_ang": 1.413, "bond_order": 0.26}]}, {"point": "intermediate 1", "what": "an adduct", "molecules": "BSiH₃NF₄⁻ + 2 H₃O⁺ + 2 H₂O", "free_energy_at_25_C_kJ_per_mol": {"ωB97M-V": 29.8, "PBE0-D3(BJ)": 38.2, "r²SCAN-D4": 33.5, "LC-ωPBE-D3(BJ)": 37.3, "CCSD(T)": 36.8, "ωB97M-V in C-PCM": 66.5}, "energy_without_thermal_terms_by_ωB97M-V_kJ_per_mol": -50.4, "centre": "Si3", "centre's_charge": 2.02, "centre's_neighbours": [{"atoms": "Si3–N2", "group": "NH(B), which leaves", "length_ang": 1.739, "bond_order": 0.7, "charge": -0.96, "hydrogen_bonds_accepted": 0}, {"atoms": "Si3–F4", "group": "F", "length_ang": 1.685, "bond_order": 0.53, "charge": -0.64, "hydrogen_bonds_accepted": 0, "angle_from_the_leaving_atom": 92}, {"atoms": "Si3–F5", "group": "F", "length_ang": 1.73, "bond_order": 0.47, "charge": -0.59, "hydrogen_bonds_accepted": 1, "angle_from_the_leaving_atom": 93}, {"atoms": "Si3–F6", "group": "F", "length_ang": 1.651, "bond_order": 0.57, "charge": -0.58, "hydrogen_bonds_accepted": 1, "angle_from_the_leaving_atom": 121}, {"atoms": "Si3–F7", "group": "F", "length_ang": 1.633, "bond_order": 0.61, "charge": -0.6, "hydrogen_bonds_accepted": 0, "angle_from_the_leaving_atom": 123}]}, {"point": "saddle 2", "what": "Between the two ends of its descents, H22 moves from O10 to N2.", "unstable_mode_per_cm": "400i", "that_mode_mostly_changes": ["O10–H22", "N2–H22"], "free_energy_at_25_C_kJ_per_mol": {"ωB97M-V": 56.7, "PBE0-D3(BJ)": 59.8, "r²SCAN-D4": 53.4, "LC-ωPBE-D3(BJ)": 59.7, "CCSD(T)": 58.7, "ωB97M-V in C-PCM": 75.8}, "energy_without_thermal_terms_by_ωB97M-V_kJ_per_mol": -11.5, "centre": "Si3", "centre's_charge": 2.06, "centre's_neighbours": [{"atoms": "Si3–N2", "group": "NH₂(B), which leaves", "length_ang": 1.826, "bond_order": 0.56, "charge": -0.92, "hydrogen_bonds_accepted": 0}, {"atoms": "Si3–F4", "group": "F", "length_ang": 1.682, "bond_order": 0.52, "charge": -0.61, "hydrogen_bonds_accepted": 1, "angle_from_the_leaving_atom": 90}, {"atoms": "Si3–F5", "group": "F", "length_ang": 1.621, "bond_order": 0.63, "charge": -0.58, "hydrogen_bonds_accepted": 0, "angle_from_the_leaving_atom": 120}, {"atoms": "Si3–F6", "group": "F", "length_ang": 1.668, "bond_order": 0.55, "charge": -0.63, "hydrogen_bonds_accepted": 0, "angle_from_the_leaving_atom": 89}, {"atoms": "Si3–F7", "group": "F", "length_ang": 1.642, "bond_order": 0.59, "charge": -0.56, "hydrogen_bonds_accepted": 1, "angle_from_the_leaving_atom": 121}], "other_changing_bonds": [{"atoms": "N2–H22", "length_ang": 1.19, "bond_order": 0.51}, {"atoms": "O10–H22", "length_ang": 1.37, "bond_order": 0.29}]}, {"point": "intermediate 2", "what": "an adduct", "molecules": "BSiH₄NF₄ + H₃O⁺ + 3 H₂O", "free_energy_at_25_C_kJ_per_mol": {"ωB97M-V": 12.0, "PBE0-D3(BJ)": 21.8, "r²SCAN-D4": 15.4, "LC-ωPBE-D3(BJ)": 17.0, "CCSD(T)": 10.0, "ωB97M-V in C-PCM": 19.7}, "energy_without_thermal_terms_by_ωB97M-V_kJ_per_mol": -54.3, "centre": "Si3", "centre's_charge": 2.08, "centre's_neighbours": [{"atoms": "Si3–N2", "group": "NH₂(B), which leaves", "length_ang": 2.007, "bond_order": 0.39, "charge": -0.83, "hydrogen_bonds_accepted": 0}, {"atoms": "Si3–F4", "group": "F", "length_ang": 1.609, "bond_order": 0.63, "charge": -0.57, "hydrogen_bonds_accepted": 0, "angle_from_the_leaving_atom": 89}, {"atoms": "Si3–F5", "group": "F", "length_ang": 1.611, "bond_order": 0.62, "charge": -0.58, "hydrogen_bonds_accepted": 0, "angle_from_the_leaving_atom": 87}, {"atoms": "Si3–F6", "group": "F", "length_ang": 1.656, "bond_order": 0.57, "charge": -0.59, "hydrogen_bonds_accepted": 1, "angle_from_the_leaving_atom": 177}, {"atoms": "Si3–F7", "group": "F", "length_ang": 1.614, "bond_order": 0.62, "charge": -0.58, "hydrogen_bonds_accepted": 0, "angle_from_the_leaving_atom": 86}]}, {"point": "saddle 3", "what": "Between the two ends of its descents, Si3–N2 breaks.", "unstable_mode_per_cm": "190i", "that_mode_mostly_changes": ["N2–Si3"], "free_energy_at_25_C_kJ_per_mol": {"ωB97M-V": 9.5, "PBE0-D3(BJ)": 19.7, "r²SCAN-D4": 13.6, "LC-ωPBE-D3(BJ)": 17.3, "CCSD(T)": 9.7, "ωB97M-V in C-PCM": 14.2}, "energy_without_thermal_terms_by_ωB97M-V_kJ_per_mol": -50.2, "note": "By ωB97M-V, with the thermal terms, it lies under a neighbouring minimum, and so is no barrier from that side.", "centre": "Si3", "centre's_charge": 2.12, "centre's_neighbours": [{"atoms": "Si3–N2", "group": "NH₂(B), which leaves", "length_ang": 2.295, "bond_order": 0.24, "charge": -0.82, "hydrogen_bonds_accepted": 0}, {"atoms": "Si3–F4", "group": "F", "length_ang": 1.594, "bond_order": 0.64, "charge": -0.56, "hydrogen_bonds_accepted": 0, "angle_from_the_leaving_atom": 84}, {"atoms": "Si3–F5", "group": "F", "length_ang": 1.594, "bond_order": 0.65, "charge": -0.57, "hydrogen_bonds_accepted": 0, "angle_from_the_leaving_atom": 81}, {"atoms": "Si3–F6", "group": "F", "length_ang": 1.619, "bond_order": 0.62, "charge": -0.59, "hydrogen_bonds_accepted": 0, "angle_from_the_leaving_atom": 179}, {"atoms": "Si3–F7", "group": "F", "length_ang": 1.596, "bond_order": 0.65, "charge": -0.57, "hydrogen_bonds_accepted": 0, "angle_from_the_leaving_atom": 83}]}, {"point": "the products' complex", "molecules": "SiH₄O₂F₄ + BH₄N + H₃O⁺ + H₂O", "free_energy_at_25_C_kJ_per_mol": {"ωB97M-V": -28.8, "PBE0-D3(BJ)": -10.5, "r²SCAN-D4": -24.1, "LC-ωPBE-D3(BJ)": -20.4, "CCSD(T)": -22.2, "ωB97M-V in C-PCM": -11.2}, "energy_without_thermal_terms_by_ωB97M-V_kJ_per_mol": -106.8, "centre": "Si3", "centre's_charge": 2.01, "centre's_neighbours": [{"atoms": "Si3–N2", "group": "NH₂(B), which leaves", "length_ang": 4.129, "bond_order": 0, "charge": -0.79, "hydrogen_bonds_accepted": 1}, {"atoms": "Si3–F4", "group": "F", "length_ang": 1.653, "bond_order": 0.56, "charge": -0.62, "hydrogen_bonds_accepted": 0}, {"atoms": "Si3–F5", "group": "F", "length_ang": 1.658, "bond_order": 0.54, "charge": -0.61, "hydrogen_bonds_accepted": 0}, {"atoms": "Si3–F6", "group": "F", "length_ang": 1.7, "bond_order": 0.5, "charge": -0.58, "hydrogen_bonds_accepted": 1}, {"atoms": "Si3–F7", "group": "F", "length_ang": 1.659, "bond_order": 0.54, "charge": -0.63, "hydrogen_bonds_accepted": 0}, {"atoms": "Si3–O8", "group": "OH₂", "length_ang": 1.878, "bond_order": 0.4, "charge": -0.66, "hydrogen_bonds_accepted": 0}, {"atoms": "Si3–O11", "group": "OH₂", "length_ang": 1.892, "bond_order": 0.4, "charge": -0.68, "hydrogen_bonds_accepted": 0}], "imaginary_modes_counted_as_real_per_cm": ["9i"]}], "barrier": {"at_25_C_kJ_per_mol": {"ωB97M-V": 56.7, "PBE0-D3(BJ)": 59.8, "r²SCAN-D4": 53.4, "LC-ωPBE-D3(BJ)": 59.7, "CCSD(T)": 58.7, "ωB97M-V in C-PCM": 75.8}, "range_over_the_methods_kJ_per_mol": 22.4, "that_range_as_percent_of_ωB97M-V's_barrier": 39, "by_ωB97M-V_it_runs": "from the separate reactants to saddle 2", "its_parts_by_ωB97M-V_kJ_per_mol": {"energy_in_a_vacuum": 29.5, "the_continuum": -41.0, "zero_point_energy": 12.3, "thermal_enthalpy": -1.1, "minus_T_times_entropy": 56.9}, "the_same_rise_by_the_structures'_B3LYP-D4_kJ_per_mol": 59.5}, "rates": [{"celsius": 25, "barrier_by_ωB97M-V_kJ_per_mol": 56.7, "log10_of_the_rate_per_second_with_1_mol_per_L_of_etchant_with_its_parts_together": {"ωB97M-V": 2.9, "PBE0-D3(BJ)": 2.3, "r²SCAN-D4": 3.4, "LC-ωPBE-D3(BJ)": 2.3, "CCSD(T)": 2.5, "ωB97M-V in C-PCM": -0.5}}, {"celsius": 80, "barrier_by_ωB97M-V_kJ_per_mol": 67.3, "log10_of_the_rate_per_second_with_1_mol_per_L_of_etchant_with_its_parts_together": {"ωB97M-V": 2.9, "PBE0-D3(BJ)": 2.5, "r²SCAN-D4": 3.4, "LC-ωPBE-D3(BJ)": 2.5, "CCSD(T)": 2.6, "ωB97M-V in C-PCM": 0.1}}], "net_reaction": {"about": "That bond's reaction with the neutral reagent, between separate molecules in the continuum with no explicit water, each at 1 mol/L but for water, which is pure. Against eight measured equilibria, ωB97M-V's net reactions are 28 kJ/mol (109%) too favourable for the four in which HF replaces a borate's OH, and 6 (47%) off on average for the rest. Against the NBS tables (Wagman et al., J. Phys. Chem. Ref. Data 11, Suppl. 2, 1982), ωB97M-V in SMD hydrates a lone HF 14 kJ/mol (43%) too weakly, and a water 4 kJ/mol (16%) too strongly, which by itself makes the side with HF too high.", "smiles": "BN[Si](F)(F)F + F >> BN + F[Si](F)(F)F", "free_energy_at_25_C_kJ_per_mol": {"ωB97M-V": -66.9, "PBE0-D3(BJ)": -64.9, "r²SCAN-D4": -73.9, "LC-ωPBE-D3(BJ)": -62.8, "CCSD(T)": -69.1, "ωB97M-V in C-PCM": -70.1}, "energy_without_thermal_terms_by_ωB97M-V_kJ_per_mol": -65.3}, "starts_in_the_search": 9061, "series": ["SiF₃ bound to N, in which what changes is the group that leaves", "SiF₃–NHBH₂ with each etchant"], "structures_ang": {"the separate cluster": ["B 1.322 -0.371 -0.742", "N 0.329 -0.549 0.253", "Si -1.024 0.444 0.425", "F -1.841 0.043 1.724", "F -0.648 1.982 0.551", "F -2.027 0.363 -0.804", "H 2.254 -1.130 -0.798", "H 1.203 0.550 -1.513", "H 0.432 -1.332 0.904"], "the reactants' complex": ["B -0.733 -3.043 -0.395", "N -0.812 -1.731 0.131", "Si -0.314 -1.226 1.659", "F -0.223 -2.436 2.679", "F 1.121 -0.537 1.671", "F -1.300 -0.146 2.277", "F -1.585 0.506 -1.631", "O 0.938 1.113 -1.476", "O -2.064 2.088 0.052", "O 0.545 2.561 0.660", "O 2.450 -0.893 -1.102", "H -1.098 -3.238 -1.527", "H -0.307 -3.935 0.294", "H -1.165 -1.001 -0.501", "H -1.861 1.229 -0.848", "H 1.553 0.295 -1.310", "H 0.887 1.673 -0.632", "H 0.004 0.797 -1.648", "H -2.560 1.692 0.788", "H -1.167 2.322 0.410", "H 0.845 3.484 0.611", "H 0.906 2.211 1.492", "H 3.327 -0.762 -1.498", "H 2.616 -1.025 -0.154"], "saddle 1": ["B 1.430 0.305 2.178", "N 0.862 0.793 0.980", "Si 0.783 2.397 0.405", "F 1.590 2.773 -0.920", "F -0.599 3.193 0.501", "F 1.641 3.227 1.492", "F -0.484 1.363 -1.235", "O -1.368 -1.809 0.848", "O -2.427 0.227 -0.314", "O 0.783 -0.394 -2.440", "O 0.779 -2.284 -0.829", "H 1.962 1.053 2.957", "H 1.365 -0.880 2.398", "H 0.430 0.089 0.385", "H -3.030 -0.069 -1.019", "H 0.032 -2.163 -0.193", "H -1.961 -2.571 0.961", "H -1.060 -1.583 1.743", "H -2.053 -0.605 0.159", "H -1.618 0.739 -0.751", "H 0.241 0.364 -2.006", "H 0.789 -1.218 -1.756", "H 0.326 -0.669 -3.255", "H 1.587 -2.280 -0.291"], "intermediate 1": ["B 1.265 -1.443 1.275", "N 1.024 -1.960 -0.009", "Si -0.420 -2.412 -0.868", "F 0.471 -3.111 -2.115", "F -1.454 -1.711 0.328", "F -1.103 -1.381 -1.962", "F -1.189 -3.829 -0.609", "O 1.310 1.811 -0.559", "O -1.761 0.808 0.714", "O 0.384 1.812 1.854", "O -0.938 1.359 -1.702", "H 2.412 -1.259 1.617", "H 0.365 -1.191 2.033", "H 1.867 -2.167 -0.544", "H -1.660 -0.191 0.659", "H 1.032 1.850 0.425", "H 0.454 1.671 -1.110", "H 1.705 2.669 -0.804", "H -1.587 1.135 -0.228", "H -0.993 1.166 1.267", "H 0.292 2.683 2.276", "H 0.844 1.246 2.498", "H -1.322 1.983 -2.340", "H -0.997 0.463 -2.094"], "saddle 2": ["B -0.017 2.418 -1.880", "N 0.040 1.877 -0.511", "Si -1.511 1.469 0.362", "F -1.851 0.302 -0.800", "F -2.882 2.251 -0.008", "F -1.133 2.603 1.526", "F -1.538 0.304 1.519", "O -0.570 -2.100 -1.122", "O -0.330 -2.146 1.412", "O 1.468 -0.229 -0.778", "O 2.092 -1.323 1.706", "H 0.774 3.265 -2.187", "H -0.829 1.976 -2.642", "H 0.649 2.455 0.079", "H -1.250 -1.408 -1.247", "H -0.835 -2.867 -1.653", "H 0.893 -0.967 -1.080", "H -0.432 -2.243 0.387", "H -0.873 -1.356 1.640", "H 0.643 -1.874 1.589", "H 1.804 -0.520 0.102", "H 0.671 0.876 -0.641", "H 2.236 -0.757 2.483", "H 2.782 -2.006 1.745"], "intermediate 2": ["B -3.165 0.297 -1.385", "N -1.773 -0.169 -1.346", "Si -0.400 1.264 -1.049", "F -1.041 2.084 -2.276", "F -1.044 1.439 0.418", "F 0.771 2.395 -0.745", "F 0.690 0.124 -1.394", "O 2.042 1.636 1.728", "O 1.520 -0.885 1.683", "O 2.753 -1.775 -0.382", "O -0.978 -1.486 1.168", "H -3.725 0.491 -0.343", "H -3.674 0.496 -2.452", "H -1.500 -0.650 -2.210", "H 0.539 -1.084 1.519", "H 1.648 2.110 2.478", "H 2.474 -1.200 -1.114", "H 1.700 2.085 0.933", "H 1.670 0.129 1.717", "H 2.043 -1.246 0.875", "H 3.719 -1.686 -0.342", "H -1.591 -0.797 -0.540", "H -1.091 -2.449 1.227", "H -1.588 -1.121 1.831"], "saddle 3": ["B 2.381 0.118 1.312", "N 1.426 1.156 1.044", "Si -0.611 0.657 1.977", "F -0.364 -0.770 1.312", "F -1.052 1.887 1.064", "F -2.059 0.342 2.628", "F 0.161 0.989 3.334", "O -2.886 -0.388 -0.555", "O 0.619 1.521 -1.807", "O -0.766 -0.665 -1.989", "O 0.727 -2.570 -1.127", "H 2.999 0.142 2.344", "H 2.510 -0.775 0.517", "H 1.173 1.301 0.057", "H 1.602 2.051 1.504", "H -1.605 -0.570 -1.411", "H -3.032 -1.146 0.034", "H -3.681 -0.345 -1.111", "H 1.334 1.571 -2.463", "H 0.084 2.318 -1.953", "H -0.189 -1.428 -1.621", "H -0.230 0.198 -1.929", "H 0.217 -3.329 -0.800", "H 1.241 -2.265 -0.361"], "the products' complex": ["B 1.379 -0.891 -2.193", "N 0.638 -2.082 -2.171", "Si -1.774 0.237 0.249", "F -3.000 0.950 -0.600", "F -0.574 0.861 -0.711", "F -1.671 1.520 1.359", "F -2.797 -0.638 1.218", "O -1.791 -1.223 -0.933", "O 1.922 0.729 1.375", "O 0.518 2.796 1.803", "O -0.372 -0.642 1.167", "H 2.123 -0.644 -1.276", "H 1.249 -0.133 -3.122", "H 0.126 -2.415 -2.987", "H 2.544 0.474 2.079", "H 0.815 -2.818 -1.489", "H -2.233 -2.034 -0.626", "H -0.927 -1.486 -1.358", "H 1.188 2.025 1.620", "H 2.427 0.702 0.543", "H -0.393 2.413 1.617", "H 0.682 3.516 1.164", "H 0.514 -0.186 1.245", "H -0.593 -1.030 2.030"]}, "run_times": ["search by a learned potential (OrbMol-v2) plus a model of solvation (24 atoms): 703 s on 32 vCPUs (AMD EPYC).", "convergence of saddles, with the descents to their ends, by B3LYP-D4 in C-PCM water, in PySCF, 3 runs (24 atoms): 493 to 746 s each on 8 vCPUs (AMD EPYC).", "relaxation of the lowest candidates by B3LYP-D4 in C-PCM water, in PySCF, 4 runs (24 atoms): 389 to 486 s each on 8 vCPUs (AMD EPYC, Intel Xeon).", "vibrations by B3LYP-D4 in C-PCM water, in PySCF, 7 runs (24 atoms): 578 to 922 s each on 16 vCPUs (AMD EPYC, Intel Xeon).", "search by a learned potential (OrbMol-v2) plus a model of solvation, 4 runs (2 to 9 atoms): 11 to 221 s each on 4 vCPUs (AMD EPYC, Intel Xeon).", "relaxation of the lowest candidates by B3LYP-D4 in C-PCM water, in PySCF, 5 runs (2 to 15 atoms): 12 to 165 s each on 4 vCPUs (AMD EPYC, Intel Xeon).", "vibrations by B3LYP-D4 in C-PCM water, in PySCF, 5 runs (2 to 15 atoms): 7 to 311 s each on 4 vCPUs (AMD EPYC).", "search by a learned potential (OrbMol-v2) plus a model of solvation (15 atoms): 392 s on 16 vCPUs (AMD EPYC).", "def2-TZVPD single points in PySCF, in four functionals in SMD water, and in ωB97M-V also in C-PCM and a vacuum, 12 runs (2 to 24 atoms): 11 to 913 s each on 4 vCPUs (AMD EPYC, Intel Xeon)."]}